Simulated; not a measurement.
{"fragment": "SiN", "formula": "SiN", "face": "CoSi(100)", "about": "Part of a survey of atoms and small clusters of C, B, Si and P, some with N or O, which a precursor or co-reactant might leave in the thermal atomic layer deposition of CoSi on itself. The slab was cut from the crystal at rev-vdW-DF2's lattice (a = 4.419 Å), and is 7.5 Å thick, with its lowest 50% of atoms held and Co and Si outermost. In rev-vdW-DF2 it had the lowest surface energy, by only 1 to 3%, of 29 endings of 6 low-index faces that aren't polar, each in its smallest cell, at chemical potentials midway between those of the film's equilibria with its two neighbouring solids. In rev-vdW-DF2's tests of this slab with Cl, CO and an adatom, a finer k-mesh than the energies' moved an energy of adsorption by up to 0.008 eV (0.5%), a wider cell (where the site was the same) by 0.005 eV (0.3%), and more held layers by 0.01 eV (0.7%), where the percentages are of those energies' mean size. The clean slab has no moment in rev-vdW-DF2, but r²SCAN+rVV10 has a magnetic state that is 20 meV an atom lower, which isn't used.", "method": "Plane-wave PAW DFT. rev-vdW-DF2 made the structures and vibrations, from starts that learned potentials proposed, and r²SCAN+rVV10, optB88-vdW and RPBE are single points on those structures. optB88-vdW is close kin to rev-vdW-DF2, so their agreement shows little, and RPBE has no dispersion, so it binds large fragments too weakly. A star marks what is adsorbed. Each fragment is alone in its cell on a clean face, where a film that grows is crowded and rough. Energies are electronic, with no zero-point energy unless they say so. The slab is Co48Si48, with its lowest 48 atoms held, in a cell of 1.17 nm² by 22.5 Å, with a dipole correction. Its k-mesh is 2×2 shifted for structures and 3×3 for energies, which are extrapolated from a Gaussian smearing of 0.2 eV. Each energy had a search for lower electronic states. rev-vdW-DF2's also tested for a magnet, and the other methods have spin only where it found one. Free molecules and solids were relaxed in rev-vdW-DF2 too, in cells and meshes of their own, and each method has one cutoff for them and the slab. Atoms count as bonded within 1.22 times the sum of their covalent radii plus 0.1 Å, and hollows of different stacking aren't told apart. Wavenumbers are with the slab held still, so by the reduced mass the stretch of a bond to one of its atoms is too low, by up to about half where that atom is much the lighter.", "search": "The learned potential PET-MAD relaxed 40 starts, which were made by docking it at random sites. It then tried 16 changes to the lowest. Another learned potential relaxed 48 more starts. DFT relaxed 5 of the proposed structures.", "known_errors": ["Against 9 binding energies of H, O and small molecules on Ru, Rh and Ir, derived from measurements, the mean absolute error was 0.33 eV (29% of the mean size) in rev-vdW-DF2, 0.49 (43%) in r²SCAN+rVV10, 0.33 (29%) in optB88-vdW and 0.29 (25%) in RPBE. In rev-vdW-DF2, all of them were too strong. RPBE's error is mostly that of NH₃ and two alkanes, which it binds too weakly or not at all. In rev-vdW-DF2, 7 differences between them of over 0.2 eV (0.61 on average) were 25% off, and 100% had the right sign. So rev-vdW-DF2 missed our pass mark (0.2 eV and 25%, with differences under 50% off and 85% right in sign). Trends between faces are barely tested. No measured case had a halogen, a precursor or a large ligand, or was on Mo or a compound.", "No measured case had B, Si, P, a bare cluster or a C–C scission, and the error in an energy of formation grows with each atom.", "A random 75 early fragments were searched again, about three times as hard and from another seed. In rev-vdW-DF2 that found a state over 0.1 eV lower (3% of a mean formation energy) in 6 of them, by at most 0.8 eV. The larger ones among them had had about 50 to 65 starts on PET-MAD, where later ones have 112."], "formation_energy_eV": {"reaction": "NH3(g) + SiH4(g) → SiN* + 3.5 H2(g)", "rev-vdW-DF2": -0.09, "r²SCAN+rVV10": 0.06, "optB88-vdW": 0.0, "RPBE": 0.64, "range": "0.73 eV, 370% of their mean size (0.15 eV without RPBE)", "signs": "differ"}, "in_rev-vdW-DF2": {"bonded": "N to 2 Co and 1 Si; Si to 2 Co and 3 Si", "bonds_to_the_slab_Å": {"N1–Si(s)": [1.79], "N1–Co(s)": [1.84, 2.28], "Si2–Co(s)": [2.39, 2.4], "Si2–Si(s)": [2.64, 2.71, 2.8]}, "own_bonds_Å": {"N1–Si2": 1.8}, "bader_charge_e": -0.96, "bader_charges_e": {"N1": -1.79, "Si2": 0.83}, "work_function_eV": {"clean": 4.79, "with_it": 4.9}, "d_band_centre_of_the_bonded_atoms_when_clean_eV": -1.15, "largest_move_of_a_slab_atom_Å": 0.29, "wavenumbers_cm-1": "152 204 259 376 541 684", "poses_and_their_eV_above_it_on_the_structures_mesh": [["N to 2 Co and 1 Si; Si to 2 Co and 3 Si", 0.0], ["N to 2 Co and 1 Si; Si to 2 Co and 3 Si", 0.05], ["N to 1 Co and 1 Si; Si to 2 Co and 2 Si", 0.19], ["N to 1 Co and 1 Si; Si to 2 Co and 2 Si", 0.26], ["N to 2 Co and 2 Si; Si to 2 Co and 2 Si", 0.34]], "structure_Å": "N1 0.00 0.00 0.99; Si2 -0.29 1.74 1.36; Co(s) 0.26 1.23 -0.90; Si(s) -1.52 -0.20 0.07; Co(s) 0.95 -1.21 -0.02; Si(s) -0.75 3.58 -0.69; Si(s) 1.84 2.90 0.14; Co(s) -2.22 1.98 -0.03"}, "run_times": ["a search for a fragment's poses with the learned potential PET-MAD (98 atoms): 279 s on 16 vCPUs (Intel Xeon).", "relaxations with a learned potential, and not DFT (98 atoms): 8 s on one shared H100.", "rev-vdW-DF2 relaxation of a slab, 6 runs (96 to 98 atoms): 26 to 299 s each on 16 vCPUs (AMD EPYC, Intel Xeon).", "rev-vdW-DF2 single point on a slab, with a search for lower electronic states, 3 runs (96 to 98 atoms): 20 to 568 s each on 16 vCPUs (AMD EPYC, Intel Xeon).", "r²SCAN+rVV10 single point on a slab, with a search for lower electronic states, 2 runs (96 to 98 atoms): 130 to 140 s each on 16 vCPUs (AMD EPYC).", "optB88-vdW single point on a slab, with a search for lower electronic states, 2 runs (96 to 98 atoms): 38 to 39 s each on 16 vCPUs (AMD EPYC).", "RPBE single point on a slab, with a search for lower electronic states, 2 runs (96 to 98 atoms): 33 to 60 s each on 16 vCPUs (AMD EPYC, Intel Xeon).", "rev-vdW-DF2 force constants of an adsorbate by finite differences in the DFT code (98 atoms): 360 s on 16 vCPUs (Intel Xeon)."]}